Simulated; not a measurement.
{"material": "amorphous SiO₂/largely crystalline HfO₂ with an oxide layer of 75% Mg and 25% Y", "family": "dipole layers between amorphous silica and largely crystalline hafnia", "design": {"dopant": "Mg", "codopant": "Y", "share": 25}, "added_cations_1e14_per_cm2": {"Mg": 5.44, "Y": 1.81}, "method": "Learned potentials made this structure. NEP89 quenched the two films, and PET-MAD relaxed them, and then, with every mass set to 25 u, melted the middle of the stack at 5000 K, held it at 3200 K for 4.5 ps, cooled it to 1400 K in 9 ps and then to 100 K, and relaxed it. r²SCAN at 500 eV (PAW, Γ point, dipole correction) then relaxed it for up to 12 steps, towards 0.12 eV/Å. Atoms tagged 0 stayed where the potentials put them, and those tagged 2 moved as one body. The undoped stacks' and crystalline oxides' values were calculated beforehand in the DFT code, with the same PAW files. A threshold shift is the vacuum step of a blank, which is the same stack with a layer of HfO₂, less this stack's.", "check_against_measurements": "This method missed its check: for six elements, differences between mean shifts were 0.32 V off, where 0.25 was allowed and predicting no change gives 0.44. That supports a large change's direction, and not its size. The other quantities are unchecked. Measured with Y alone, in other stacks: −0.14 V for 0.1 nm of its oxide, and −0.22 V for 0.7 nm (Zheng et al., IEEE Transactions on Electron Devices, 2022).", "limits": "There is no silicon channel, gate metal or fixed charge, and the layer was put at the interface by hand. The potentials have no explicit long-range electrostatics. PET-MAD's energies favour large dipoles more than r²SCAN's do, so it probably exaggerates differences between layers. The slab's free faces can set its gap. The melt's height is fixed by an assumed volume for each oxide, which the added thickness mostly repeats.", "note": "This is one small glass. Its step scatters from glass to glass by 0.6 to 1.2 V, depending on the layer, so only the mean of many is a prediction. A state's shares are as the DFT code divides it among the atoms, and another division would give other shares.", "zero_of_the_shifts": "The blank only adds HfO₂ to HfO₂, which should shift nothing, yet its vacuum step lies 0.26 ± 0.05 V from that of the stack with no layer, for an unknown cause. So the zero of these shifts is unsure by about that much, and those from the blank were mostly more negative than the measured ones.", "threshold_shift_of_all_cells_V": {"mean": -0.3, "standard_error": 0.068, "cells": 128, "mean_from_the_stack_with_no_layer": -0.035}, "r2SCAN": {"vacuum_step_hafnia_less_silica_eV": -1.799, "slab_gap_eV": 3.47, "highest_filled_state_shares": {"O": 0.95, "Si": 0.04, "Hf": 0.0, "Mg": 0.01, "Y": 0.0}, "lowest_empty_state_shares": {"O": 0.4, "Si": 0.0, "Hf": 0.6, "Mg": 0.0, "Y": 0.0}, "threshold_shift_V": 0.24, "largest_force_left_eV_per_angstrom": 0.072, "dopants": {"Mg": {"effective_coordination_number": 4.36, "oxygen_bond_angstrom": 2.051, "share_of_its_oxygens_on_Si": 0.81, "share_of_its_oxygens_on_Hf": 0.52}, "Y": {"effective_coordination_number": 6.16, "oxygen_bond_angstrom": 2.272, "share_of_its_oxygens_on_Si": 0.15, "share_of_its_oxygens_on_Hf": 0.92}}, "Si_O_Si_bridges": 38, "oxygens_on_one_Si": 20, "O_O_bonds": 0}, "structure_from_the_learned_potentials": {"cell_angstrom": [10.5, 10.5, 28.0], "elements": "O O Si O O O O Si Si O O Si O O O Si O O Si Si Si O O Si O O O Si O O Si Si O O O O O Si Si O O O Si Si O O Si O O Si O O O O O O O O O Si O Si Si O O O O Si Si O O Si O Hf O Hf O Hf Hf O O Hf Hf O O O O Hf O O O O O O O Hf O Hf O Hf O Hf O O Hf O O Hf O O O Hf O Hf O O O O O Hf O O O Hf O O O O Hf Hf O Hf Hf Hf O O O Hf O O O O O Hf O O Mg Mg Y O Mg O Mg O Mg Mg O O O O Y", "tags": "01110100010100111001001000001100110001001010111011101010000110101111011111221112112122221122211211111212211122222222111112111212122112122221122211111111111111111", "positions_angstrom": [[2.293, 9.936, 6.993], [7.409, 3.957, 14.15], [4.722, 6.214, 10.948], [3.227, 5.974, 10.269], [10.026, 10.475, 7.198], [3.806, 0.423, 12.842], [7.614, 9.796, 5.889], [3.198, 8.731, 6.398], [0.568, 2.601, 8.466], [2.261, 4.38, 13.064], [9.346, 1.275, 5.101], [10.262, 2.055, 13.624], [1.461, 1.271, 8.474], [9.196, 4.045, 5.232], [4.795, 3.434, 13.607], [6.59, 6.52, 9.522], [9.828, 2.97, 12.338], [6.15, 9.936, 8.045], [1.002, 10.329, 7.892], [9.534, 6.88, 10.575], [3.392, 6.002, 7.275], [3.493, 7.612, 7.551], [9.486, 5.538, 11.443], [0.441, 7.893, 5.598], [5.853, 1.203, 6.083], [0.282, 7.858, 7.24], [1.754, 5.787, 7.341], [6.083, 5.442, 6.54], [5.451, 7.524, 10.251], [4.758, 0.244, 10.204], [0.398, 6.431, 8.05], [9.341, 2.633, 6.022], [8.113, 7.01, 9.757], [3.72, 3.627, 11.006], [2.081, 8.043, 5.326], [0.166, 2.857, 6.924], [4.703, 9.292, 5.917], [3.113, 4.432, 9.688], [6.062, 10.117, 6.428], [10.09, 9.16, 5.017], [6.47, 4.528, 19.295], [6.029, 2.026, 8.544], [9.568, 7.483, 14.872], [9.2, 10.286, 5.793], [0.929, 9.442, 9.288], [1.618, 3.763, 9.359], [0.476, 9.588, 10.879], [9.614, 5.577, 7.454], [7.28, 6.426, 13.565], [3.806, 4.241, 12.592], [9.84, 2.784, 9.486], [6.267, 6.156, 7.983], [10.382, 3.22, 14.875], [4.55, 5.86, 6.073], [1.718, 9.535, 11.976], [10.116, 6.56, 5.086], [7.469, 5.895, 5.767], [5.995, 3.833, 6.544], [8.076, 2.392, 7.001], [6.025, 0.553, 9.272], [7.167, 0.64, 10.451], [9.087, 5.544, 5.878], [6.255, 2.829, 14.113], [3.85, 4.76, 8.244], [10.011, 8.264, 11.204], [8.687, 7.121, 16.23], [6.007, 5.257, 10.41], [7.077, 8.012, 13.741], [6.465, 2.39, 7.026], [6.431, 2.227, 15.694], [0.315, 6.448, 9.612], [2.325, 10.429, 13.203], [4.657, 4.134, 17.406], [1.4, 4.849, 14.833], [4.597, 0.501, 20.974], [8.089, 1.762, 22.552], [6.52, 1.569, 13.136], [0.82, 5.842, 18.813], [9.881, 3.017, 17.003], [6.335, 2.914, 22.981], [2.566, 3.459, 15.653], [6.44, 3.193, 17.564], [9.835, 4.348, 21.45], [2.382, 9.63, 14.636], [4.596, 5.75, 20.968], [9.842, 0.472, 22.927], [1.086, 0.506, 20.969], [4.591, 7.01, 22.55], [4.784, 10.087, 17.028], [9.835, 1.109, 16.483], [9.844, 8.163, 22.98], [8.092, 8.478, 21.166], [4.594, 8.477, 21.161], [7.797, 9.9, 17.11], [4.465, 5.764, 12.476], [4.59, 1.763, 22.553], [6.637, 7.021, 18.256], [2.668, 3.454, 17.552], [8.644, 8.499, 13.975], [5.597, 0.167, 12.033], [4.207, 7.552, 17.208], [1.086, 1.763, 22.551], [10.007, 6.0, 14.31], [1.086, 3.23, 21.16], [1.088, 7.014, 22.546], [6.326, 9.676, 19.313], [3.17, 1.692, 18.394], [8.113, 5.738, 18.796], [6.346, 0.472, 22.924], [4.589, 3.224, 21.158], [2.838, 5.721, 22.912], [9.842, 9.6, 21.453], [8.085, 5.756, 20.969], [2.837, 4.344, 21.447], [8.086, 3.229, 21.162], [1.08, 5.754, 20.966], [2.846, 9.808, 19.399], [2.676, 4.854, 19.148], [6.26, 8.214, 15.152], [7.905, 0.501, 18.848], [1.414, 7.426, 17.791], [2.839, 8.161, 22.978], [9.622, 7.064, 18.989], [4.557, 0.306, 18.821], [7.989, 4.55, 17.029], [6.34, 5.721, 22.926], [9.842, 10.163, 19.21], [6.339, 8.162, 22.983], [2.495, 8.211, 16.218], [6.345, 9.596, 21.455], [8.097, 0.505, 20.971], [1.318, 0.546, 18.774], [6.065, 8.591, 17.039], [6.338, 4.347, 21.452], [2.304, 6.543, 15.245], [9.837, 2.914, 22.98], [2.839, 0.471, 22.92], [8.091, 7.01, 22.554], [2.838, 2.912, 22.978], [0.225, 8.472, 15.433], [0.869, 2.44, 18.211], [1.091, 8.48, 21.156], [9.836, 5.722, 22.922], [2.842, 9.596, 21.453], [0.806, 4.726, 17.058], [8.315, 2.313, 18.128], [7.611, 5.585, 15.367], [0.578, 0.022, 15.311], [9.912, 8.624, 17.529], [10.21, 0.419, 11.135], [8.647, 4.954, 13.028], [1.358, 9.955, 17.145], [8.063, 0.722, 15.512], [6.07, 1.673, 18.778], [0.114, 4.021, 10.863], [8.861, 1.596, 10.783], [9.229, 0.913, 14.013], [9.772, 4.51, 19.281], [6.354, 8.945, 12.649], [1.233, 1.184, 13.638], [4.684, 5.956, 18.677]]}, "structure_after_r2SCAN": {"cell_angstrom": [10.5, 10.5, 28.0], "elements": "O O Si O O O O Si Si O O Si O O O Si O O Si Si Si O O Si O O O Si O O Si Si O O O O O Si Si O O O Si Si O O Si O O Si O O O O O O O O O Si O Si Si O O O O Si Si O O Si O Hf O Hf O Hf Hf O O Hf Hf O O O O Hf O O O O O O O Hf O Hf O Hf O Hf O O Hf O O Hf O O O Hf O Hf O O O O O Hf O O O Hf O O O O Hf Hf O Hf Hf Hf O O O Hf O O O O O Hf O O Mg Mg Y O Mg O Mg O Mg Mg O O O O Y", "tags": "01110100010100111001001000001100110001001010111011101010000110101111011111221112112122221122211211111212211122222222111112111212122112122221122211111111111111111", "positions_angstrom": [[2.293, 9.936, 6.993], [6.897, 3.919, 13.948], [4.61, 6.119, 10.948], [3.123, 5.94, 10.23], [10.026, 10.475, 7.198], [3.504, 0.483, 12.789], [7.614, 9.796, 5.889], [3.198, 8.731, 6.398], [0.568, 2.601, 8.466], [1.836, 4.322, 12.74], [9.346, 1.275, 5.101], [9.892, 1.973, 13.453], [1.461, 1.271, 8.474], [9.196, 4.045, 5.232], [4.327, 3.262, 13.486], [6.508, 6.456, 9.545], [9.405, 2.859, 12.176], [6.15, 9.936, 8.045], [1.002, 10.329, 7.892], [9.462, 6.795, 10.548], [3.392, 6.002, 7.275], [3.493, 7.612, 7.551], [9.39, 5.428, 11.369], [0.441, 7.893, 5.598], [5.853, 1.203, 6.083], [0.282, 7.858, 7.24], [1.754, 5.787, 7.341], [6.083, 5.442, 6.54], [5.353, 7.438, 10.277], [4.545, 0.251, 10.055], [0.398, 6.431, 8.05], [9.341, 2.633, 6.022], [8.021, 6.954, 9.78], [3.568, 3.551, 10.9], [2.081, 8.043, 5.326], [0.166, 2.857, 6.924], [4.703, 9.292, 5.917], [3.022, 4.42, 9.612], [6.062, 10.117, 6.428], [10.09, 9.16, 5.017], [5.81, 4.469, 19.004], [6.029, 2.026, 8.544], [9.104, 7.34, 14.616], [9.2, 10.286, 5.793], [0.877, 9.402, 9.246], [1.547, 3.783, 9.27], [0.296, 9.537, 10.782], [9.614, 5.577, 7.454], [6.921, 6.324, 13.106], [3.445, 4.159, 12.457], [9.823, 2.751, 9.466], [6.267, 6.156, 7.983], [9.878, 3.126, 14.685], [4.55, 5.86, 6.073], [1.522, 9.568, 11.868], [10.116, 6.56, 5.086], [7.469, 5.895, 5.767], [5.995, 3.833, 6.544], [8.076, 2.392, 7.001], [5.903, 0.547, 9.243], [6.944, 0.602, 10.502], [9.087, 5.544, 5.878], [5.8, 2.746, 13.985], [3.85, 4.76, 8.244], [9.907, 8.189, 11.186], [8.263, 6.917, 15.972], [5.905, 5.172, 10.412], [6.601, 7.834, 13.528], [6.465, 2.39, 7.026], [5.92, 2.163, 15.538], [0.278, 6.439, 9.608], [2.01, 10.492, 13.105], [4.023, 4.052, 17.136], [0.9, 4.807, 14.56], [3.91, 0.407, 20.637], [7.402, 1.669, 22.216], [6.233, 1.414, 13.162], [0.197, 5.75, 18.49], [9.208, 2.986, 16.796], [5.648, 2.82, 22.645], [2.053, 3.402, 15.345], [5.809, 3.12, 17.357], [9.148, 4.255, 21.113], [1.921, 9.642, 14.494], [3.909, 5.657, 20.631], [9.155, 0.379, 22.59], [0.399, 0.413, 20.632], [3.904, 6.917, 22.213], [4.106, 9.925, 16.659], [9.105, 1.067, 16.324], [9.158, 8.07, 22.643], [7.405, 8.385, 20.83], [3.907, 8.384, 20.824], [7.141, 9.778, 16.726], [4.214, 5.637, 12.448], [3.903, 1.669, 22.216], [6.017, 6.929, 17.956], [2.053, 3.355, 17.245], [8.114, 8.406, 13.834], [5.251, 0.14, 11.93], [3.604, 7.448, 16.961], [0.4, 1.67, 22.214], [9.602, 5.913, 14.011], [0.399, 3.137, 20.823], [0.401, 6.92, 22.21], [5.661, 9.549, 18.946], [2.518, 1.566, 18.029], [7.486, 5.666, 18.487], [5.659, 0.379, 22.587], [3.902, 3.131, 20.821], [2.152, 5.627, 22.575], [9.155, 9.507, 21.116], [7.398, 5.663, 20.632], [2.151, 4.25, 21.11], [7.4, 3.136, 20.825], [0.394, 5.66, 20.63], [2.164, 9.715, 19.07], [2.031, 4.746, 18.859], [5.804, 7.633, 14.978], [7.266, 0.405, 18.466], [0.815, 7.347, 17.522], [2.152, 8.067, 22.641], [9.002, 6.97, 18.717], [3.882, 0.168, 18.455], [7.324, 4.481, 16.742], [5.653, 5.628, 22.589], [9.17, 10.051, 18.901], [5.652, 8.069, 22.646], [1.93, 8.162, 15.983], [5.658, 9.503, 21.118], [7.41, 0.412, 20.634], [0.645, 0.492, 18.466], [5.449, 8.46, 16.759], [5.651, 4.254, 21.115], [1.808, 6.477, 14.991], [9.15, 2.821, 22.643], [2.152, 0.378, 22.583], [7.404, 6.917, 22.217], [2.151, 2.819, 22.641], [-0.26, 8.361, 15.157], [0.242, 2.39, 17.928], [0.404, 8.387, 20.819], [9.149, 5.629, 22.585], [2.155, 9.503, 21.116], [0.236, 4.656, 16.734], [7.667, 2.291, 18.002], [6.874, 5.613, 15.089], [-0.018, -0.079, 15.036], [9.32, 8.509, 17.242], [9.945, 0.323, 10.963], [8.224, 4.81, 12.772], [0.686, 9.886, 16.867], [7.5, 0.638, 15.091], [5.4, 1.524, 18.441], [0.07, 3.922, 10.927], [8.672, 1.581, 10.623], [8.981, 0.716, 13.83], [9.13, 4.404, 18.906], [5.79, 8.895, 12.648], [0.914, 1.245, 13.444], [4.033, 5.858, 18.388]]}, "run_times": ["melt and quench of 2 cells with the learned potential PET-MAD, 64 runs (161 atoms): 2,203 to 5,291 s each on 4 vCPUs (AMD EPYC, Intel Xeon).", "r²SCAN relaxation, 128 runs (161 atoms): 107 to 1,640 s each on 16 vCPUs (AMD EPYC, Intel Xeon).", "HSE06 single point, 4 runs (161 atoms): 355 to 599 s each on 16 vCPUs (AMD EPYC)."]}